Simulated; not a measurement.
{"formula": "CsLu7Se11", "space_group": "Cmce", "property": "an insulator's optical gap, which is its quasiparticle gap less the exciton's binding", "method": {"name": "G₀W₀ with the Wannier–Mott model, starting from the crystal as relaxed in r²SCAN+rVV10", "program": "dft", "as_run": ["Optical gap by G₀W₀, with the Wannier–Mott model in place of the Bethe–Salpeter equation, in the DFT code, from r²SCAN's states on its structure from r²SCAN+rVV10. Spin–orbit coupling, phonons and the ions' screening are left out. G₀W₀'s gap includes the effect of the self-energy's off-diagonal terms."], "by_quantity": ["optical gap: G₀W₀ and the Wannier–Mott model, for the lowest exciton, which may be dark or indirect; estimated for the indirect exciton, with the direct one at 2.75 eV, and with the binding by the Wannier–Mott model"], "in_general": "The lowest singlet exciton's binding energy is taken off G₀W₀'s gap from r²SCAN. Spin–orbit coupling, phonons and the ions' screening are left out. The result missed 45 measured optical gaps above 3 eV by 0.4 eV on average, against HSE06's 0.8. It averaged 0.3 eV too low above 5 eV. Those tests extrapolated the basis, where this calculation takes the DFT code's correction for it, and their errors needn't hold where compact d or f levels form a band edge. None of these tests had the self-energy's off-diagonal terms. The DFT code calculates the quasiparticle levels and solves the equation. Our own scripts extrapolate both in k-points, apply the DFT code's correction for the incomplete basis and the effect of its off-diagonal terms, subtract the binding from the gap, and use the Wannier–Mott formula for an exciton that is too wide.", "caveats": ["No parameter was fitted to measurement, but r²SCAN is G₀W₀'s usual start here because it came nearest to measured gaps in tests, which may have included this crystal."]}, "caution": "Some of these results are doubtful; see the notes after them.", "values": {"optical_gap_by_G₀W₀_and_the_Wannier–Mott_model_in_eV": "2.65 (estimated for the indirect exciton, with the direct one at 2.75 eV, and with the binding by the Wannier–Mott model)", "energy_of_the_lowest_direct_exciton_by_G₀W₀_and_the_Wannier–Mott_model_in_eV": 2.75, "excess_of_the_least_direct_gap_over_the_band_gap_by_G₀W₀_before_the_exciton_in_eV": 0.1, "binding_energy_of_the_exciton_that_the_optical_gap_counts_in_eV": "0.13 (by the Wannier–Mott model)", "band_gap_by_G₀W₀_before_the_exciton_in_eV": 2.78, "is_found_to_have_a_dark_or_weak_lowest_exciton_with_no_bright_line_within_0.4_eV_(counted_as_no_if_its_brightness_isn't_calculated)": false}, "structure": {"cell": {"a": 15.807, "b": 13.809, "c": 19.452}, "sites": [["Cs", "8f", 0, 0.0863, 0.094], ["Lu", "8c", 0.25, 0.25, 0], ["Lu", "8d", 0.375, 0, 0], ["Lu", "8f", 0, 0.0945, 0.675], ["Lu", "16g", 0.1266, 0.1741, 0.3284], ["Lu", "16g", 0.2458, 0.0817, 0.8404], ["Se", "8e", 0.25, 0.2597, 0.25], ["Se", "8f", 0, 0.0763, 0.4111], ["Se", "8f", 0, 0.2382, 0.2463], ["Se", "16g", 0.1243, 0.1639, 0.582], ["Se", "16g", 0.1261, 0.1702, 0.9174], ["Se", "16g", 0.1286, 0.0012, 0.7469], ["Se", "16g", 0.2471, 0.0858, 0.4171]], "relaxed_in": "r²SCAN+rVV10", "starting_structure": "a measured one from the Crystallography Open Database"}, "notes_on_the_results": {"notes": ["Optical gap by G₀W₀, with the Wannier–Mott model in place of the Bethe–Salpeter equation, in the DFT code, from r²SCAN's states on its structure from r²SCAN+rVV10. Spin–orbit coupling, phonons and the ions' screening are left out. G₀W₀'s gap includes the effect of the self-energy's off-diagonal terms.", "Band gap by G₀W₀: 2.78 eV, indirect, from Γ to the zone-boundary point k = (1, 0, 0). The least direct gap is 2.88 eV, at the zone-boundary point k = (1, 0, 0). Here k is in the reciprocal axes of the conventional cell. The band gap includes +0.19 eV from the DFT code's correction for its incomplete basis, and −0.05 eV from the self-energy's off-diagonal terms, which let the bands mix. The exciton's binding energy is calculated without either.", "The exciton is too wide for the equation's k-meshes, so its binding there isn't settled. The Wannier–Mott model stands in, with r²SCAN's masses and an electronic permittivity of 6.14 by perturbation theory. It gives a binding energy of 0.13 eV. These bands suit that model poorly, so the value is rough. The exciton's brightness isn't calculated.", "Optical gap: 2.65 eV, with a numerical error of about 0.26 eV. That error's share from the basis isn't measured for this crystal, but is taken as 40% of G₀W₀'s correction for it, and at least 0.25 eV. The optical gap is an estimate of the indirect exciton's energy. Only the direct exciton is calculated, which lies at 2.75 eV, and the indirect one is taken to be bound as strongly. Light makes an indirect exciton only with a phonon, so absorption begins weakly.", "Where r²SCAN mixes Lu's filled 4f levels into the valence top, the off-diagonal terms can undo part of that and raise the top, though no second code has checked by how much. Any remark on the bands' order is for the states before they mix.", "The compact f levels of Lu converge very slowly with the basis in GW, so where they form a band edge, the gap rests on the DFT code's correction for that basis, and may be off by a few tenths of an eV. But its accuracy isn't established for Lu, where the error may be larger.", "The self-energy's off-diagonal terms, which G₀W₀ usually leaves out, are included here. They change its band gap by −0.05 eV, and that figure may be off by an amount that isn't measured for this crystal."], "on_the_method": {"caveats": ["The exciton is too wide for the equation's k-meshes, so its binding there isn't settled. The Wannier–Mott model stands in, with r²SCAN's masses and an electronic permittivity of 6.14 by perturbation theory. It gives a binding energy of 0.13 eV. These bands suit that model poorly, so the value is rough.", "The optical gap is an estimate of the indirect exciton's energy.", "The compact f levels of Lu converge very slowly with the basis in GW, so where they form a band edge, the gap rests on the DFT code's correction for that basis, and may be off by a few tenths of an eV. But its accuracy isn't established for Lu, where the error may be larger.", "The self-energy's off-diagonal terms, which G₀W₀ usually leaves out, are included here. They change its band gap by −0.05 eV, and that figure may be off by an amount that isn't measured for this crystal."], "uncertainty_of_the_calculation": {"optical gap": "0.26 eV"}}}, "run_times": {"this_calculation": ["G₀W₀@r²SCAN quasiparticle energies with their ground state, 2 runs (76 atoms, 5,541 bands, 100 eV screening cutoff): 3.8 min (1 k-point) and 9.4 min (2 k-points) on 60 vCPUs (AMD EPYC).", "G₀W₀@r²SCAN quasiparticle energies without the basis correction, with their ground state (76 atoms, 2 k-points, 5,541 bands, 100 eV screening cutoff): 2.5 min on 60 vCPUs (Intel Xeon).", "G₀W₀@r²SCAN quasiparticle energies with the basis correction, with their ground state (76 atoms, 2 k-points, 3,435 bands, 101 eV screening cutoff): 13 min on 60 vCPUs (Intel Xeon).", "G₀W₀@r²SCAN quasiparticle energies with the basis correction and off-diagonal terms, with their ground state (76 atoms, 2 k-points, 3,435 bands, 101 eV screening cutoff): 10 min on 60 vCPUs (Intel Xeon).", "r²SCAN single point, 2 runs (76 atoms): 48 s (8 k-points) and 69 s (18 k-points) on 16 vCPUs.", "r²SCAN single point with band energies, 5 runs (76 atoms): from 94 s (18 k-points, bands at 4 k-points) to 6.5 min (18 k-points, bands at 53 k-points) on 16 vCPUs, summing to 14 min.", "r²SCAN DFPT permittivity and Born charges with their ground state (76 atoms, 16 k-points): 4.0 h on 32 vCPUs (AMD EPYC).", "BSE@r²SCAN singlet and triplet excitons with their ground state and RPA screening, 2 runs (76 atoms, 2 k-points, 42 valence and 12 conduction bands, 1,705 empty bands in the screening, 50 eV screening cutoff): 53 to 64 min each on 16 vCPUs (Intel Xeon).", "BSE@r²SCAN singlet and triplet excitons with their ground state and RPA screening, 2 runs (76 atoms, 4 k-points, 42 valence and 12 conduction bands, 1,705 empty bands in the screening, 50 eV screening cutoff): 32 to 35 min each on 32 vCPUs (AMD EPYC).", "BSE@r²SCAN singlet and triplet excitons with their ground state and RPA screening, out of memory (76 atoms, 32 k-points, 42 valence and 12 conduction bands, 1,705 empty bands in the screening, 50 eV screening cutoff): 2 s on 60 vCPUs (AMD EPYC).", "Together these used 240 vCPU-hours."]}}